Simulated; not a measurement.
{"formula": "K2PbPuSe4", "space_group": "P2/m", "property": "Bader charges", "method": {"name": "r²SCAN+rVV10, with Bader's analysis of the density", "program": "our DFT code", "known_error": "In our tests on over 100 crystals, our DFT code's and VASP's mean charges of an element differed by 0.01 e in the median, and by about 0.3 e at most, in perchlorates, where our DFT code's match a calculation with all the electrons."}, "notes": ["Sites are numbered by element in the order of the structure's list, and are given only where an element's atoms differ by 0.05 e or more.", "A Bader charge is not an oxidation state: in a salt it's usually smaller, and in an alloy it also counts how the atoms share the space.", "Our own script averages the atoms' charges, and gives any maximum of the density on a bond between two like atoms of a non-metal or metalloid to those atoms.", "The values leave out spin–orbit coupling.", "The remaining notes are on the crystal's structure and ground state.", "A partly filled 5f shell has several states in r²SCAN, and a calculation can end in one that is up to 0.1 eV per atom above the lowest, with another gap and another ranking of the magnetic orders.", "r²SCAN puts the filled 5f levels of plutonium too high and the empty ones too low, so the real gap may be much wider than r²SCAN's.", "The ground state's two gaps alone don't show whether spin–orbit coupling has inverted the bands.", "r²SCAN+rVV10 can choose the wrong magnetic order, or give one to a crystal that really has none."], "caution": "The crystal's structure or ground state is in some doubt; see the notes after the results.", "structure": {"cell": {"a": 7.517, "b": 4.31, "c": 7.866, "beta": 108.04}, "sites": [["K", "1a", 0, 0, 0], ["K", "1e", 0.5, 0.5, 0], ["Pb", "1f", 0, 0.5, 0.5], ["Pu", "1g", 0.5, 0, 0.5], ["Se", "2m", 0.2616, 0, 0.7127], ["Se", "2n", 0.2814, 0.5, 0.2932]], "relaxed_in": "r²SCAN+rVV10", "starting_structure": "a calculated one from the Alexandria database"}, "values": {"mean_charges_e": {"K": 0.8, "Pb": 0.96, "Pu": 1.83, "Se": -1.1}, "charges_of_unlike_sites_e": {"Se1": -1.07, "Se2": -1.13}, "mean_basin_volumes_Å3": {"K": 21.8, "Pb": 25.8, "Pu": 20.7, "Se": 38.1}}, "ground_state": {"method": "r²SCAN+rVV10", "program": "our DFT code", "energy_above_hull_meV_per_atom": 0, "magnetic_order": "antiferromagnetic"}, "notes_on_the_results": {"notes": ["The remaining notes are on the crystal's structure and ground state.", "The ground state's moments on plutonium are the spins alone, without the orbital moments that spin–orbit coupling brings. The real moments on plutonium, and their order, may be quite different, or they may vanish."]}, "run_times": {"this_property": ["Our DFT code, r²SCAN+rVV10 single point with Bader charges (16 atoms, 80 k-points, spin-polarised): 2.4 min on 16 vCPUs (Intel Xeon)."]}}